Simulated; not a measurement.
{"property": "migration barrier of a dopant or an impurity", "host": "SnO2", "host_structure": "rutile", "guest": "Zr", "defect": "interstitial Zr", "charge": 4, "unpaired_electrons": 0, "choice_of_charge": "A rough first look in r²SCAN tried the charges +4, +3 and +2. This one was taken as the lowest of those over part of the gap. It needn't be the stable one at a given Fermi level.", "definition": "The highest point of the lowest path that was found on which the guest can travel without end in at least one direction, counted from the defect's lowest form (a form is a relaxed local minimum), at a fixed charge and spin. As for diffusion in equilibrium, the path needn't pass through that form, though a guest that starts there has to get out of it first. The guest may take a host atom's site while that atom stays beside it (within 3.3 Å for the lowest form, unless the path has a lower one, and about 4.7 Å on the way, or 0.3 Å more in the larger cell). It leaves out the energy to form the defect, and any trapping at others.", "method": "Plane-wave PAW DFT in our DFT code, on the host's r²SCAN lattice, with the supercell fixed and all atoms free. Forms were relaxed from many starts and joined by climbing-image elastic bands, in r²SCAN at 420 eV, in 72 sites with one mean-value k-point. The search then went on from its low forms and hops in 270 sites with one mean-value k-point. In all it took 62 relaxations and 40 bands in r²SCAN. r²SCAN's barrier is from single points on the deciding structures, at 520 eV with 2×2×2 k-points. HSE06's adds to each of those the change from r²SCAN to HSE06 in the 72-site cell, where both relaxed the forms and the bands. HSE06 had no search of its own. The barrier has no spin polarisation. Single points at 420 eV, with the searches' k-points, then tested the lowest form and the highest saddle against r²SCAN's triplet and, if that lay under 2.5 eV above, against a start with opposite spins. Warnings about magnetism can come from those. A charged cell has a uniform background, and no correction, which would nearly cancel in a barrier. There is no zero-point, thermal, spin–orbit or added dispersion term.", "known_errors": "Against measured barriers of interstitials, r²SCAN missed 13 in covalent semiconductors, mostly silicon, by 0.11 eV on average (at worst 0.75 too low); 5 of H, Li and He in TiO₂, SnO₂ and In₂O₃ by 0.42 eV on average (at worst 1.15 too low); and 10 loosely measured ones, most in nitrides, by 0.43 eV on average (at worst 1.15 too low). HSE06 did about as well. None was of a halogen or in HfO₂, ZrO₂ or Al₂O₃, and a measured barrier can include trapping or be along a harder direction. The search can miss a lower form or path. A second one, with other random starts and twice the effort, moved 3 of 97 barriers by over 0.1 eV. VASP, on the same structures, came within 0.02 eV of 18 r²SCAN barriers of closed-shell defects in hosts with a gap, on average, and 0.11 at worst.", "migration_barrier_eV": {"r2SCAN": 1.29, "HSE06": 1.28}, "r2SCAN_barrier_is_for_travel": "along [0 0 1]", "directions": {"about": "These are r²SCAN's as relaxed, and those by extent count from form A. Directions and planes are in the conventional cell, and stand for their equivalents, which together may span more dimensions than one path does. All but the lowest had a lighter search, and so are upper bounds.", "r2SCAN_barriers_by_extent_of_travel_eV": {"along [0 0 1]": 1.29, "in all three dimensions": 1.88}}, "path": {"about": "Structures and energies here are r²SCAN's as relaxed, before the final single points, and energies count from form A. A letter stands for all of a form's copies by symmetry, and a hop may be taken either way. Up to five of the lowest forms are listed, with those on the path. Other atoms than those named may lie well off their sites.", "forms": {"A": {"r2SCAN_energy_eV": 0.0, "is": "Zr 0.7 Å from a site of Sn, with a displaced Sn atom 3.0 Å from it. Nearest to the guest are 3 O at 1.94 to 1.97 Å."}, "B": {"r2SCAN_energy_eV": 0.27, "is": "Zr 0.4 Å from a site of Sn, with a displaced Sn atom 3.2 Å from it. Nearest to the guest are 4 O at 1.97 to 2.12 Å and 2 O at 2.34 to 2.36 Å."}, "C": {"r2SCAN_energy_eV": 1.08, "is": "Zr between the sites. Nearest to the guest are 6 O at 2.01 to 2.11 Å."}}, "hops": [{"hop": 1, "between": ["A", "C"], "largest_moves": "Sn by 1.8 Å and Zr by 1.7 Å", "r2SCAN_energies_along_it_eV": [0.0, 0.38, 0.51, 0.62, 0.86, 1.08, 1.08]}, {"hop": 2, "between": ["C", "C"], "largest_moves": "Zr by 1.6 Å", "r2SCAN_energies_along_it_eV": [1.08, 1.19, 1.29, 1.2, 1.08], "is_the_highest": true}], "a_sequence_of_hops_that_repeats": [1, 2, 1], "at_the_highest_saddle": "Nearest to the guest are 4 O at 1.99 Å."}, "r2SCAN_as_relaxed_by_sites_in_the_supercell_eV": {"72": 1.29, "270": 1.29, "72, for the larger cell's form and saddle": 1.29}, "structures": {"about": "The cells are the host's r²SCAN ones. The atoms are those within 4.5 Å of the guest, in Å from it, as r²SCAN relaxed them. The saddle needn't lie beside the lowest form.", "space_group": "P4_2/mnm (136)", "conventional_cell_ang": [[4.76, 0.0, 0.0], [0.0, 4.76, 0.0], [0.0, 0.0, 3.2]], "supercell_ang": [[14.28, 0.0, 0.0], [0.0, 14.28, 0.0], [0.0, 0.0, 16.002]], "lowest_form": ["Zr 0.00 0.00 0.00", "O 1.73 -0.86 0.00", "O -0.81 -0.29 -1.77", "O -0.81 -0.29 1.77", "O 1.02 1.68 1.41", "O 1.02 1.68 -1.41", "O -1.46 1.95 0.00", "O -1.05 -2.32 0.00", "Sn 0.22 2.95 0.00", "O -3.07 -0.75 0.00", "Sn -2.28 -1.75 -1.65", "Sn -2.28 -1.75 1.65", "Sn 0.20 0.72 3.23", "Sn 0.20 0.72 -3.23", "Sn 2.67 -1.76 1.63", "Sn 2.67 -1.76 -1.63", "O 1.68 -0.72 -3.15", "O 1.68 -0.72 3.15", "O 1.16 -3.16 -1.60", "O 1.16 -3.16 1.60", "O -1.27 2.18 3.14", "O -1.27 2.18 -3.14", "Sn 0.23 -4.05 0.00", "O 3.54 2.11 0.00", "Sn -2.40 3.05 -1.65", "Sn -2.40 3.05 1.65", "O -3.72 1.57 -1.61", "O -3.72 1.57 1.61", "O -1.29 -2.65 -3.21", "O -1.29 -2.65 3.21", "O 4.06 -0.25 -1.60", "O 4.06 -0.25 1.60", "O 3.55 -2.64 0.00", "Sn 2.80 3.03 -1.66", "Sn 2.80 3.03 1.66", "O 1.82 4.10 0.00"], "highest_saddle": ["Zr 0.00 0.00 0.00", "O 0.98 -1.57 -0.73", "O -0.98 1.57 -0.73", "O 1.57 0.98 0.73", "O -1.57 -0.98 0.73", "O -0.78 1.36 2.15", "O -1.36 -0.78 -2.15", "O 0.78 -1.36 2.15", "O 1.36 0.78 -2.15", "Sn -0.04 -2.81 0.86", "Sn 0.04 2.81 0.86", "Sn -2.82 0.04 -0.86", "Sn 2.81 -0.04 -0.86", "Sn -2.45 0.01 2.42", "Sn -0.01 -2.45 -2.42", "Sn 0.01 2.45 -2.42", "Sn 2.45 -0.01 2.42", "O 0.95 3.35 -0.82", "O -3.35 0.95 0.83", "O -0.95 -3.35 -0.82", "O 3.35 -0.95 0.83", "O -3.34 0.99 -2.49", "O 3.34 -0.99 -2.49", "O -0.99 -3.34 2.49", "O 0.99 3.34 2.49", "O -0.88 1.43 -3.96", "O 0.88 -1.43 -3.96", "O 1.43 0.88 3.96", "O -1.43 -0.88 3.96", "O -1.54 3.95 0.81", "O -3.95 -1.54 -0.81", "O 1.54 -3.95 0.81", "O 3.95 1.54 -0.81"]}, "warnings_in_any_run_including_those_set_aside": {"cutoff_below_recommended": "The cutoff of 420 eV is below the recommended 500 eV.", "changed_orbitals": "An atom's p, d or f electrons moved to other orbitals or atoms between two SCF runs.", "lost_moment": "An atom or the cell lost its initial magnetic moment.", "neb_end_point": "The last end point is at least 0.223 eV higher than another geometry on the same side of the energy maximum, so the barrier from this end point is underestimated.", "no_starting_moments": "The calculation may have missed a lower-energy magnetic state."}, "run_times": ["a first look at one charge, with several r²SCAN relaxations side by side, in our DFT code (73 atoms): 236 s on 16 vCPUs (AMD EPYC).", "a stretch of the search, which is many r²SCAN relaxations and elastic bands, in our DFT code, 3 runs (73 to 271 atoms): 959 to 6,320 s each on 16 vCPUs (AMD EPYC).", "r²SCAN single point, in our DFT code, 2 runs (73 atoms): 13 to 14 s each on 16 vCPUs (AMD EPYC).", "r²SCAN single point, at the higher cutoff and on the finer mesh, in our DFT code, 2 runs (271 atoms): 303 to 313 s each on 16 vCPUs (AMD EPYC).", "relaxations in r²SCAN and then in HSE06, in our DFT code (73 atoms): 61 s on 16 vCPUs (AMD EPYC).", "elastic bands in r²SCAN and then in HSE06, with their ends' relaxations, in our DFT code (73 atoms): 248 s on 16 vCPUs (AMD EPYC).", "HSE06 single point, in our DFT code (73 atoms): 36 s on 16 vCPUs (AMD EPYC).", "r²SCAN single points that test a closed shell against spin-polarised states, in our DFT code, 3 runs (73 to 271 atoms): 40 to 614 s each on 16 vCPUs (AMD EPYC)."]}